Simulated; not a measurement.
{"formula": "BaNi2Sn2", "space_group": "C2/m", "property": "orbital make-up of the electronic states", "method": {"name": "r²SCAN, with Löwdin's projections of the states", "program": "our DFT code", "known_error": "In our tests on 61 crystals, our DFT code and VASP agreed within 0.05 eV on a centre and 1 point on a share nine times in ten, but another choice of orbitals often changes a share by 10 to 60% of itself, and typically moves a centre by 0.1 eV, or by 0.3 for an early metal's d and 0.7 for a metal's p."}, "notes": ["Our DFT code projects the states on free atoms' orbitals, made orthogonal by Löwdin's method, and our own script averages over energy, so counts and shares are approximate.", "A shell's centre is the mean energy of the middle 80% of its filled states, over all its element's atoms, and its marks are the means around their 10% and 90% points. Its count includes its share of the bonds, so a formally empty shell has one too.", "Energies are from the Fermi level, and states are counted down to −12 eV, or −17 for Ba 5p, Sn 5s and Sn 5p. A shell may have gaps between its marks, so its centre is a mean and needn't be a level. Weight in a distant band can pull a mark far out, and the centre too.", "Densities of states are of both spins, and are converged to about 5%, except beside narrow peaks and in dips. Those at the Fermi level are averaged over about 0.1 eV, so beside a steep edge they take in its tail.", "The rest of the states lies in shells that aren't named, such as most elements' outer s, or in no orbital, as between the atoms. Most metals' empty p shells aren't projected on, so their neighbours' counts and shares take in part of that weight.", "The empty d shell of Ba is projected on for the shares, and not for the counts.", "The d shell of Ba is wide enough to take in part of the neighbours' states, so its weight at the Fermi level can be too high.", "These states are calculated without spin–orbit coupling, which would split Ba 5p and Sn 5p."], "values": {"filled_shells": {"Ba 5p": {"electrons_per_atom": 6.0, "centre_eV": -13.62, "lower_mark_eV": -13.8, "upper_mark_eV": -13.2}, "Ni 3d": {"electrons_per_atom": 9.0, "centre_eV": -1.65, "lower_mark_eV": -2.7, "upper_mark_eV": -0.8}, "Sn 5s": {"electrons_per_atom": 1.6, "centre_eV": -7.45, "lower_mark_eV": -9.0, "upper_mark_eV": -3.4}, "Sn 5p": {"electrons_per_atom": 3.2, "centre_eV": -2.59, "lower_mark_eV": -5.4, "upper_mark_eV": -0.6}}, "states_at_the_fermi_level_per_eV_per_atom": 0.45, "mean_states_per_eV_per_atom_in_ranges_from_the_fermi_level": {"−1.5 to 0 eV": 1.41, "−0.3 to 0 eV": 0.51, "0 to 0.3 eV": 0.43, "0 to 1.5 eV": 0.47}, "shares_at_the_fermi_level_percent": {"Ni 3d": 41, "Sn 5p": 34, "Ba 5d": 14, "Sn 5s": 4, "the rest": 7}, "states_at_the_fermi_level_per_eV_per_atom_of_its_element": {"Ba 5d": 0.32, "Ni 3d": 0.46, "Sn 5s": 0.048, "Sn 5p": 0.38}}, "structure": {"cell": {"a": 6.332, "b": 6.634, "c": 6.158, "beta": 115.34}, "sites": [["Ba", "2a", 0, 0, 0], ["Ni", "4h", 0, 0.1959, 0.5], ["Sn", "4i", 0.3756, 0, 0.6773]], "relaxed_in": "r²SCAN", "starting_structure": "a calculated one from the Alexandria database"}, "ground_state": {"method": "r²SCAN", "program": "our DFT code", "energy_above_hull_meV_per_atom": 37, "magnetic_order": "none"}, "notes_on_the_results": {"notes": ["Within 1.5 eV of the Fermi level the density of states, per eV and atom and averaged over about 0.1 eV, is highest (3.19) at −1.35 eV. It stays above half of that from −2.38 to −1.02 eV, which reaches beyond those 1.5 eV. Within 1.5 eV of the Fermi level it is lowest (0.29) at the upper end of that range."]}, "run_times": {"this_property": ["Our DFT code, r²SCAN single point with density of states, 2 runs (5 atoms, 448 k-points, 2,700-point k-mesh for the density of states): 26 s each on 16 vCPUs (AMD EPYC).", "Of these, the runs added for the analysis of the shells (methods run: r²SCAN) used 6.9 vCPU-minutes.", "Of these, the runs added for the analysis of the Fermi level (methods run: r²SCAN) used 6.9 vCPU-minutes.", "A calculation may also rest on runs that weren't added for it."]}}